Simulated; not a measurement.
{"material": "amorphous Si₀.₈Dy₀.₂O₁.₉ on 4H-SiC", "family": "amorphous insulators on GaN and silicon carbide", "design": {"channel": "4H-SiC", "host": "Si", "guest": "Dy", "share": 0.2, "nitrogen": 0}, "what": "one cell of amorphous Si₀.₈Dy₀.₂O₁.₉", "formula": "Dy8O76Si32", "method": "Quenched from the melt with the learned potential PET-MAD, which also gave the vibrations, and relaxed with its cell in r²SCAN (our DFT code). The gap with vibrations is from one snapshot, so its difference from the gap at rest is noisy. A gap is at Γ. It passes over one filled level for every 20 anions, and up to as many empty ones that are spread over fewer than ten atoms. The optical permittivity is from r²SCAN in VASP.", "check_against_measurements": {"summary": "Barriers for holes were compared with 18 photoemission values from three groups, mostly of simple oxides on GaN. A change of insulator within one group's values was 0.63 eV off, against 1.03 eV for predicting no change, but among the metal oxides alone it was hardly better than predicting no change. Barriers for electrons failed the same check (1.6 eV off, no better than no change), and oxynitrides, the interface's own dipole and the other properties are unchecked.", "properties": {"barrier for holes": {"bar": "missed, with an error in a change of 0.63 eV, where 0.5 was allowed and predicting no change gives 1.03", "least_change_taken_as_resolved": "0.65 eV"}}, "failed": {"barrier for electrons": "an error in a change of 1.63 eV, against a bar of 0.50 and 1.60 for predicting no change"}}, "known_limit": "Against 12 measured cases on GaN and SiC, ten of this method's conduction edges were within about 0.8 eV, as often high as low. MgO's was about 3 eV too low, and that of an oxide of Al and Ti 1.5 eV too high. So a change in the barrier for electrons between insulators was no better than predicting none. Where our DFT code holds a lanthanide's 4f shell in the core, it uses pslibrary's PAW files with an added f projector. That projector was set by agreement with VASP, so a repeat in VASP isn't wholly independent.", "caveats": ["The learned potential treated Dy as Y. DFT has Dy with its 4f shell in the core, so the edges leave out any 4f levels.", "By our own rule, a cell is partly crystallised if its cations' strongest Bragg peak is over half a perfect crystal's. Glassy ones have 0.15 to 0.4 of it, and some lie between.", "The hybrid's gaps of these glasses can miss those of real films by about 2 eV either way. Silica's is 9.9 eV against a measured 8.9 (Afanas'ev and Stesmans, 2000), and MgO's barriers on GaN are 2.3 eV for holes and 0.1 for electrons, against a measured 1.2 and 2.8 (Supardan and colleagues, 2019)."], "quench_ps": 13.8, "partly_crystallised": false, "density_g_cm3": 3.281, "optical_permittivity_zz": 2.361, "gap_ev": {"r2scan": 5.343, "hse06": 6.414, "dielectric_dependent_pbe0": 8.888, "dielectric_dependent_pbe0_with_vibrations": 8.603}, "cations": {"Dy": {"anions_around": 5.75, "median_bond_angstrom": 2.296}, "Si": {"anions_around": 4.0, "median_bond_angstrom": 1.625}}, "largest_force_left_ev_angstrom": 0.026, "structure_from_learned_potential": {"lattice_angstrom": [[12.029, 0.0, 0.0], [0.0, 12.029, 0.0], [0.0, 0.0, 12.029]], "sites_fractional": [["O", 0.7162, 0.9089, 0.0262], ["O", 0.4, 0.9327, 0.7317], ["O", 0.8802, 0.5578, 0.7696], ["O", 0.5681, 0.2014, 0.8235], ["Si", 0.2049, 0.7073, 0.5334], ["Si", 0.9192, 0.081, 0.5702], ["Dy", 0.8205, 0.8842, 0.3819], ["Si", 0.4366, 0.2163, 0.2383], ["O", 0.3407, 0.9727, 0.3962], ["O", 0.883, 0.6924, 0.3809], ["O", 0.2646, 0.7633, 0.6442], ["Si", 0.6238, 0.1114, 0.9065], ["O", 0.2826, 0.5857, 0.2291], ["O", 0.414, 0.315, 0.924], ["Dy", 0.641, 0.2768, 0.6506], ["Si", 0.0624, 0.7005, 0.9862], ["Dy", 0.4578, 0.5829, 0.2036], ["O", 0.0733, 0.7354, 0.5075], ["O", 0.2725, 0.7621, 0.4293], ["Si", 0.0159, 0.7114, 0.3863], ["O", 0.3634, 0.1965, 0.3534], ["Si", 0.0479, 0.2153, 0.9659], ["O", 0.6806, 0.1762, 0.0117], ["Si", 0.8008, 0.4366, 0.042], ["O", 0.3641, 0.8262, 0.9396], ["O", 0.7993, 0.3179, 0.1132], ["Si", 0.2816, 0.0892, 0.3593], ["O", 0.8468, 0.5323, 0.1212], ["O", 0.527, 0.8571, 0.1365], ["O", 0.8757, 0.0348, 0.4561], ["O", 0.6742, 0.1049, 0.6235], ["O", 0.2077, 0.5732, 0.5386], ["O", 0.1824, 0.1193, 0.4465], ["Si", 0.0122, 0.3079, 0.625], ["O", 0.2151, 0.9643, 0.832], ["O", 0.458, 0.3132, 0.695], ["O", 0.8466, 0.7698, 0.7397], ["O", 0.9472, 0.7099, 0.9189], ["O", 0.6629, 0.6795, 0.6671], ["Si", 0.2475, 0.8829, 0.9431], ["Si", 0.382, 0.3706, 0.044], ["Si", 0.7273, 0.0208, 0.7088], ["O", 0.4713, 0.4551, 0.0905], ["Si", 0.8371, 0.9487, 0.0602], ["O", 0.5534, 0.6586, 0.019], ["O", 0.1151, 0.156, 0.0682], ["O", 0.9736, 0.3608, 0.7413], ["O", 0.4835, 0.5607, 0.6165], ["Si", 0.5848, 0.3829, 0.3573], ["O", 0.7693, 0.8226, 0.5341], ["Si", 0.6289, 0.5821, 0.9404], ["Si", 0.8079, 0.1955, 0.0595], ["Si", 0.3785, 0.8461, 0.4226], ["O", 0.1786, 0.44, 0.3653], ["O", 0.0469, 0.0373, 0.6023], ["O", 0.8643, 0.0204, 0.6837], ["O", 0.6265, 0.6871, 0.2516], ["O", 0.5851, 0.336, 0.4865], ["Si", 0.8654, 0.4249, 0.7932], ["Dy", 0.5407, 0.8306, 0.9554], ["O", 0.3587, 0.1406, 0.8093], ["Si", 0.1376, 0.4534, 0.0328], ["O", 0.5661, 0.5556, 0.8227], ["Si", 0.156, 0.1171, 0.577], ["O", 0.0784, 0.6182, 0.3166], ["O", 0.8758, 0.8701, 0.1694], ["O", 0.2273, 0.0756, 0.2385], ["O", 0.6992, 0.4413, 0.3251], ["Si", 0.0098, 0.8493, 0.186], ["O", 0.9288, 0.9544, 0.9646], ["O", 0.2389, 0.9706, 0.0445], ["O", 0.2611, 0.3674, 0.5502], ["Si", 0.5737, 0.8112, 0.254], ["Si", 0.1684, 0.5293, 0.2648], ["O", 0.8156, 0.0745, 0.1277], ["O", 0.6602, 0.9073, 0.2944], ["Dy", 0.6124, 0.024, 0.1416], ["O", 0.2682, 0.4365, 0.0165], ["O", 0.048, 0.7427, 0.1149], ["O", 0.4689, 0.0958, 0.1965], ["O", 0.0226, 0.8322, 0.3197], ["Si", 0.8508, 0.6717, 0.8336], ["Dy", 0.4241, 0.4201, 0.5358], ["Si", 0.5457, 0.627, 0.7098], ["Dy", 0.7777, 0.5847, 0.2725], ["Si", 0.1694, 0.4455, 0.4993], ["Si", 0.1644, 0.0464, 0.1259], ["O", 0.9173, 0.2176, 0.5801], ["O", 0.2573, 0.0573, 0.6375], ["O", 0.4697, 0.7371, 0.7436], ["O", 0.481, 0.4721, 0.3561], ["Si", 0.7387, 0.7893, 0.6568], ["O", 0.5507, 0.2816, 0.2726], ["O", 0.142, 0.797, 0.9318], ["Si", 0.3914, 0.8149, 0.6656], ["O", 0.0709, 0.1472, 0.8533], ["O", 0.1068, 0.4639, 0.1632], ["O", 0.4617, 0.7948, 0.3306], ["O", 0.6749, 0.8963, 0.7152], ["O", 0.5402, 0.0231, 0.9579], ["Dy", 0.0136, 0.9893, 0.8151], ["O", 0.1223, 0.2314, 0.6362], ["O", 0.7338, 0.665, 0.9016], ["O", 0.0779, 0.3465, 0.9751], ["O", 0.9137, 0.1961, 0.9801], ["Si", 0.3105, 0.0291, 0.7561], ["O", 0.4412, 0.8382, 0.5423], ["O", 0.8698, 0.4152, 0.928], ["Si", 0.4394, 0.2496, 0.8116], ["O", 0.0436, 0.4088, 0.5397], ["O", 0.3633, 0.2777, 0.1419], ["O", 0.6771, 0.4708, 0.9977], ["O", 0.1057, 0.5744, 0.9773], ["O", 0.728, 0.0647, 0.8362], ["O", 0.0622, 0.9667, 0.1594], ["O", 0.757, 0.3746, 0.7367]]}, "structure_after_r2scan": {"lattice_angstrom": [[12.445, -0.294, -0.3], [-0.294, 11.69, -0.197], [-0.3, -0.197, 11.898]], "sites_fractional": [["O", 0.7003, 0.9131, 0.034], ["O", 0.4057, 0.9404, 0.7493], ["O", 0.8877, 0.5386, 0.7439], ["O", 0.5654, 0.2044, 0.8309], ["Si", 0.213, 0.7108, 0.5283], ["Si", 0.9301, 0.0707, 0.5805], ["Dy", 0.8185, 0.8813, 0.3669], ["Si", 0.434, 0.2176, 0.2395], ["O", 0.344, 0.9804, 0.4035], ["O", 0.8973, 0.7008, 0.3738], ["O", 0.2749, 0.7674, 0.645], ["Si", 0.624, 0.1083, 0.9046], ["O", 0.2758, 0.5602, 0.2623], ["O", 0.4299, 0.3384, 0.9362], ["Dy", 0.6373, 0.2711, 0.6646], ["Si", 0.0573, 0.6997, 0.9702], ["Dy", 0.4422, 0.5895, 0.2564], ["O", 0.0903, 0.7511, 0.4977], ["O", 0.2857, 0.7594, 0.428], ["Si", 0.0264, 0.7242, 0.375], ["O", 0.3621, 0.2023, 0.3535], ["Si", 0.0487, 0.2088, 0.9669], ["O", 0.6912, 0.1752, 0.0099], ["Si", 0.8021, 0.4475, 0.041], ["O", 0.3498, 0.8164, 0.9489], ["O", 0.8075, 0.3276, 0.112], ["Si", 0.2782, 0.0928, 0.3686], ["O", 0.829, 0.5495, 0.1312], ["O", 0.5192, 0.86, 0.1394], ["O", 0.8829, 0.0193, 0.464], ["O", 0.6863, 0.1062, 0.6163], ["O", 0.2021, 0.574, 0.5315], ["O", 0.1883, 0.1193, 0.4595], ["Si", 0.0251, 0.3022, 0.6433], ["O", 0.2215, 0.9638, 0.8359], ["O", 0.455, 0.3138, 0.7047], ["O", 0.8406, 0.7506, 0.6992], ["O", 0.9613, 0.7142, 0.8751], ["O", 0.6436, 0.6681, 0.6405], ["Si", 0.2472, 0.8879, 0.9496], ["Si", 0.3858, 0.392, 0.0542], ["Si", 0.7336, 0.0175, 0.7002], ["O", 0.4644, 0.4902, 0.1124], ["Si", 0.8232, 0.9491, 0.0595], ["O", 0.5842, 0.6682, 0.9878], ["O", 0.1191, 0.1649, 0.0758], ["O", 0.9821, 0.3474, 0.7607], ["O", 0.4475, 0.5674, 0.6132], ["Si", 0.5851, 0.3813, 0.3767], ["O", 0.7455, 0.7943, 0.496], ["Si", 0.6465, 0.5797, 0.9164], ["Si", 0.8168, 0.1997, 0.06], ["Si", 0.385, 0.8547, 0.4288], ["O", 0.1243, 0.4311, 0.3632], ["O", 0.0533, 0.0279, 0.6108], ["O", 0.8686, 0.0159, 0.6908], ["O", 0.6201, 0.6959, 0.2618], ["O", 0.581, 0.3308, 0.5031], ["Si", 0.8777, 0.4136, 0.8011], ["Dy", 0.5234, 0.8291, 0.9559], ["O", 0.3583, 0.15, 0.8293], ["Si", 0.1432, 0.4558, 0.0217], ["O", 0.5725, 0.5439, 0.8004], ["Si", 0.1607, 0.1132, 0.5901], ["O", 0.083, 0.6307, 0.3023], ["O", 0.8714, 0.8704, 0.1656], ["O", 0.212, 0.0688, 0.251], ["O", 0.6955, 0.4463, 0.3507], ["Si", 0.0014, 0.8483, 0.1703], ["O", 0.9005, 0.9453, 0.9566], ["O", 0.2465, 0.9823, 0.0517], ["O", 0.2526, 0.3606, 0.5239], ["Si", 0.571, 0.8218, 0.2579], ["Si", 0.1521, 0.5214, 0.2673], ["O", 0.8218, 0.0801, 0.1311], ["O", 0.6589, 0.9257, 0.2939], ["Dy", 0.6074, 0.0373, 0.1443], ["O", 0.2711, 0.4447, 0.0179], ["O", 0.0229, 0.7342, 0.0965], ["O", 0.459, 0.095, 0.1905], ["O", 0.0325, 0.8432, 0.3041], ["Si", 0.8579, 0.6595, 0.7983], ["Dy", 0.4157, 0.4019, 0.5443], ["Si", 0.5348, 0.6257, 0.6996], ["Dy", 0.7647, 0.5926, 0.2846], ["Si", 0.1581, 0.4414, 0.4961], ["Si", 0.1626, 0.0489, 0.1259], ["O", 0.9344, 0.2093, 0.5855], ["O", 0.2636, 0.0561, 0.6459], ["O", 0.4791, 0.7441, 0.7494], ["O", 0.483, 0.4659, 0.3782], ["Si", 0.7284, 0.7741, 0.6244], ["O", 0.5507, 0.2799, 0.2818], ["O", 0.1328, 0.8109, 0.936], ["Si", 0.3987, 0.8217, 0.6729], ["O", 0.0611, 0.1211, 0.8626], ["O", 0.1031, 0.4651, 0.1483], ["O", 0.4655, 0.804, 0.3377], ["O", 0.6839, 0.8878, 0.6864], ["O", 0.5376, 0.0256, 0.9589], ["Dy", 0.007, 0.9542, 0.825], ["O", 0.1341, 0.2306, 0.6556], ["O", 0.7558, 0.648, 0.8746], ["O", 0.0884, 0.3419, 0.9582], ["O", 0.9187, 0.2018, 0.9842], ["Si", 0.314, 0.0321, 0.7684], ["O", 0.4466, 0.8525, 0.5525], ["O", 0.8842, 0.4385, 0.9377], ["Si", 0.444, 0.2593, 0.8264], ["O", 0.0505, 0.4086, 0.564], ["O", 0.37, 0.2909, 0.1455], ["O", 0.6835, 0.4646, 0.9786], ["O", 0.1097, 0.5767, 0.9629], ["O", 0.7143, 0.0565, 0.8291], ["O", 0.0586, 0.9611, 0.1269], ["O", 0.7696, 0.3458, 0.757]]}, "run_times": ["r²SCAN and HSE06 on the channel's crystal in our DFT code (8 atoms): 8 s on 16 vCPUs (Intel Xeon).", "melt, quench and vibrations of the glass with PET-MAD, 6 runs (116 atoms): 1,888 to 2,020 s each on 4 vCPUs (AMD EPYC).", "r²SCAN relaxation of the glass in our DFT code, 6 runs (116 atoms): 242 to 491 s each on 16 vCPUs (AMD EPYC, Intel Xeon).", "levels of the glass in our DFT code, once with HSE06 and twice with dielectric-dependent PBE0, 6 runs (116 atoms): 271 to 498 s each on 16 vCPUs (AMD EPYC, Intel Xeon).", "melt and quench of the insulator on the channel with PET-MAD, 10 runs (296 atoms): 737 to 2,373 s each on 16 vCPUs (AMD EPYC, Intel Xeon).", "r²SCAN relaxation of the stack in our DFT code, 10 runs (392 atoms): 191 to 726 s each on 16 vCPUs (AMD EPYC, Intel Xeon)."]}